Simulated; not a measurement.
{"material": "amorphous Y₀.₆Ho₀.₄O₁.₅ on 4H-SiC", "family": "amorphous insulators on GaN and silicon carbide", "design": {"channel": "4H-SiC", "host": "Y", "guest": "Ho", "share": 0.4, "nitrogen": 0}, "what": "one periodic stack of partly crystallised Y₀.₆Ho₀.₄O₁.₅ and 4H-SiC(0001), with two interfaces", "formula": "Ho15Y23C120H24O69Si120", "method": "Quenched from the melt with the learned potential PET-MAD, and partly relaxed in r²SCAN (our DFT code) with the channel's inner planes held. The barriers use this stack's line-up, HSE06 edges for the channel, and dielectric-dependent PBE0 edges for the vibrating glass. The channel is two mirrored halves, whose backs are capped with hydrogen and face each other across a gap.", "check_against_measurements": {"summary": "Barriers for holes were compared with 18 photoemission values from three groups, mostly of simple oxides on GaN. A change of insulator within one group's values was 0.63 eV off, against 1.03 eV for predicting no change, but among the metal oxides alone it was hardly better than predicting no change. Barriers for electrons failed the same check (1.6 eV off, no better than no change), and oxynitrides, the interface's own dipole and the other properties are unchecked.", "properties": {"barrier for holes": {"bar": "missed, with an error in a change of 0.63 eV, where 0.5 was allowed and predicting no change gives 1.03", "least_change_taken_as_resolved": "0.65 eV"}}, "failed": {"barrier for electrons": "an error in a change of 1.63 eV, against a bar of 0.50 and 1.60 for predicting no change"}}, "known_limit": "Against 12 measured cases on GaN and SiC, ten of this method's conduction edges were within about 0.8 eV, as often high as low. MgO's was about 3 eV too low, and that of an oxide of Al and Ti 1.5 eV too high. So a change in the barrier for electrons between insulators was no better than predicting none. Where our DFT code holds a lanthanide's 4f shell in the core, it uses pslibrary's PAW files with an added f projector. That projector was set by agreement with VASP, so a repeat in VASP isn't wholly independent.", "caveats": ["The learned potential treated Ho as Y. DFT has Ho with its 4f shell in the core, so the edges leave out any 4f levels.", "By our own rule, a cell is partly crystallised if its cations' strongest Bragg peak is over half a perfect crystal's. Glassy ones have 0.15 to 0.4 of it, and some lie between.", "The hybrid's gaps of these glasses can miss those of real films by about 2 eV either way. Silica's is 9.9 eV against a measured 8.9 (Afanas'ev and Stesmans, 2000), and MgO's barriers on GaN are 2.3 eV for holes and 0.1 for electrons, against a measured 1.2 and 2.8 (Supardan and colleagues, 2019)."], "quench_ps": 13.8, "partly_crystallised": true, "strongest_bragg_peak_of_the_cations": 0.71, "barriers_ev": {"electrons": -0.35, "holes": 2.813}, "r2scan_gap_at_one_k_point_ev": 2.303, "largest_force_left_ev_angstrom": 0.073, "structure_from_learned_potential": {"lattice_angstrom": [[9.228, 5.328, 0.0], [-9.228, 5.328, 0.0], [0.0, 0.0, 45.251]], "sites_fractional": [["Si", 0.9958, 0.4946, 0.6061], ["Si", 0.1618, 0.8273, 0.6062], ["Si", 0.0026, 0.9996, 0.6047], ["Si", 0.172, 0.3371, 0.606], ["Si", 0.3335, 0.6657, 0.6065], ["Si", 0.3335, 0.1669, 0.6051], ["Si", 0.5015, 0.5012, 0.6057], ["Si", 0.674, 0.8333, 0.6058], ["Si", 0.4956, 0.996, 0.6065], ["Si", 0.662, 0.3245, 0.6061], ["Si", 0.8274, 0.656, 0.604], ["Si", 0.8362, 0.1648, 0.6064], ["C", 0.165, 0.663, 0.5925], ["C", 0.3295, 0.9963, 0.5921], ["C", 0.1676, 0.1675, 0.5916], ["C", 0.3357, 0.5019, 0.5917], ["C", 0.5022, 0.8318, 0.5931], ["C", 0.5004, 0.333, 0.5918], ["C", 0.6665, 0.6651, 0.5909], ["C", 0.8365, 0.0002, 0.5915], ["C", 0.6659, 0.1609, 0.5924], ["C", 0.8299, 0.4918, 0.5913], ["C", 0.9968, 0.8287, 0.5921], ["C", 0.0015, 0.3319, 0.5923], ["Si", 0.1664, 0.666, 0.5504], ["Si", 0.3326, 0.9992, 0.5502], ["Si", 0.1668, 0.1671, 0.5499], ["Si", 0.3337, 0.5005, 0.5501], ["Si", 0.5004, 0.8331, 0.5506], ["Si", 0.5002, 0.3335, 0.5501], ["Si", 0.6663, 0.6664, 0.5497], ["Si", 0.8337, 0.0002, 0.5499], ["Si", 0.6665, 0.1656, 0.5504], ["Si", 0.8326, 0.4981, 0.5498], ["Si", 0.9996, 0.8326, 0.55], ["Si", 0.0002, 0.3331, 0.5503], ["C", 0.1667, 0.5, 0.5362], ["C", 0.3333, 0.8333, 0.5362], ["C", 0.1667, 1.0, 0.5362], ["C", 0.3333, 0.3333, 0.5362], ["C", 0.5, 0.6667, 0.5362], ["C", 0.5, 0.1667, 0.5362], ["C", 0.6667, 0.5, 0.5362], ["C", 0.8333, 0.8333, 0.5362], ["C", 0.6667, 1.0, 0.5362], ["C", 0.8333, 0.3333, 0.5362], ["C", 0.0, 0.6667, 0.5362], ["C", 0.0, 0.1667, 0.5362], ["Si", 0.1667, 0.5, 0.4943], ["Si", 0.3333, 0.8333, 0.4943], ["Si", 0.1667, 1.0, 0.4943], ["Si", 0.3333, 0.3333, 0.4943], ["Si", 0.5, 0.6667, 0.4943], ["Si", 0.5, 0.1667, 0.4943], ["Si", 0.6667, 0.5, 0.4943], ["Si", 0.8333, 0.8333, 0.4943], ["Si", 0.6667, 1.0, 0.4943], ["Si", 0.8333, 0.3333, 0.4943], ["Si", 0.0, 0.6667, 0.4943], ["Si", 0.0, 0.1667, 0.4943], ["C", 0.1667, 0.6667, 0.4804], ["C", 0.3333, 0.0, 0.4804], ["C", 0.1667, 0.1667, 0.4804], ["C", 0.3333, 0.5, 0.4804], ["C", 0.5, 0.8333, 0.4804], ["C", 0.5, 0.3333, 0.4804], ["C", 0.6667, 0.6667, 0.4804], ["C", 0.8333, 0.0, 0.4804], ["C", 0.6667, 0.1667, 0.4804], ["C", 0.8333, 0.5, 0.4804], ["C", 0.0, 0.8333, 0.4804], ["C", 0.0, 0.3333, 0.4804], ["Si", 0.1667, 0.6667, 0.4387], ["Si", 0.3333, 0.0, 0.4387], ["Si", 0.1667, 0.1667, 0.4387], ["Si", 0.3333, 0.5, 0.4387], ["Si", 0.5, 0.8333, 0.4387], ["Si", 0.5, 0.3333, 0.4387], ["Si", 0.6667, 0.6667, 0.4387], ["Si", 0.8333, 0.0, 0.4387], ["Si", 0.6667, 0.1667, 0.4387], ["Si", 0.8333, 0.5, 0.4387], ["Si", 0.0, 0.8333, 0.4387], ["Si", 0.0, 0.3333, 0.4387], ["C", 1.0, 0.5, 0.4249], ["C", 0.1667, 0.8333, 0.4249], ["C", 0.0, 0.0, 0.4249], ["C", 0.1667, 0.3333, 0.4249], ["C", 0.3333, 0.6667, 0.4249], ["C", 0.3333, 0.1667, 0.4249], ["C", 0.5, 0.5, 0.4249], ["C", 0.6667, 0.8333, 0.4249], ["C", 0.5, 1.0, 0.4249], ["C", 0.6667, 0.3333, 0.4249], ["C", 0.8333, 0.6667, 0.4249], ["C", 0.8333, 0.1667, 0.4249], ["Si", 1.0, 0.5, 0.383], ["Si", 0.1667, 0.8333, 0.383], ["Si", 0.0, 0.0, 0.383], ["Si", 0.1667, 0.3333, 0.383], ["Si", 0.3333, 0.6667, 0.383], ["Si", 0.3333, 0.1667, 0.383], ["Si", 0.5, 0.5, 0.383], ["Si", 0.6667, 0.8333, 0.383], ["Si", 0.5, 1.0, 0.383], ["Si", 0.6667, 0.3333, 0.383], ["Si", 0.8333, 0.6667, 0.383], ["Si", 0.8333, 0.1667, 0.383], ["C", 0.1667, 0.6667, 0.3691], ["C", 0.3333, 0.0, 0.3691], ["C", 0.1667, 0.1667, 0.3691], ["C", 0.3333, 0.5, 0.3691], ["C", 0.5, 0.8333, 0.3691], ["C", 0.5, 0.3333, 0.3691], ["C", 0.6667, 0.6667, 0.3691], ["C", 0.8333, 0.0, 0.3691], ["C", 0.6667, 0.1667, 0.3691], ["C", 0.8333, 0.5, 0.3691], ["C", 0.0, 0.8333, 0.3691], ["C", 0.0, 0.3333, 0.3691], ["H", 0.1667, 0.6667, 0.3455], ["H", 0.3333, 0.0, 0.3455], ["H", 0.1667, 0.1667, 0.3455], ["H", 0.3333, 0.5, 0.3455], ["H", 0.5, 0.8333, 0.3455], ["H", 0.5, 0.3333, 0.3455], ["H", 0.6667, 0.6667, 0.3455], ["H", 0.8333, 0.0, 0.3455], ["H", 0.6667, 0.1667, 0.3455], ["H", 0.8333, 0.5, 0.3455], ["H", 0.0, 0.8333, 0.3455], ["H", 0.0, 0.3333, 0.3455], ["Si", 0.0092, 0.5022, 0.999], ["Si", 0.1625, 0.8363, 0.9986], ["Si", 0.0009, 0.0037, 0.0008], ["Si", 0.1669, 0.3327, 0.0017], ["Si", 0.3372, 0.6828, 0.001], ["Si", 0.3353, 0.1667, 0.9989], ["Si", 0.4976, 0.5038, 0.9991], ["Si", 0.6691, 0.8331, 0.9999], ["Si", 0.502, 0.0055, 0.0], ["Si", 0.6729, 0.3374, 0.999], ["Si", 0.8343, 0.6652, 0.9987], ["Si", 0.8357, 0.1671, 0.9982], ["C", 0.1666, 0.6723, 0.014], ["C", 0.3326, 0.0004, 0.0134], ["C", 0.1704, 0.1679, 0.0143], ["C", 0.3331, 0.5065, 0.0133], ["C", 0.5064, 0.841, 0.0145], ["C", 0.5023, 0.3367, 0.0123], ["C", 0.6669, 0.6651, 0.0131], ["C", 0.8338, 0.0019, 0.0139], ["C", 0.6704, 0.1706, 0.013], ["C", 0.839, 0.5017, 0.013], ["C", 0.9973, 0.8342, 0.0136], ["C", 0.0001, 0.3325, 0.0138], ["Si", 0.1662, 0.6678, 0.0555], ["Si", 0.3329, 0.9998, 0.0553], ["Si", 0.1675, 0.1665, 0.0558], ["Si", 0.3335, 0.5014, 0.0555], ["Si", 0.5013, 0.835, 0.0558], ["Si", 0.5005, 0.334, 0.0549], ["Si", 0.6668, 0.6661, 0.0552], ["Si", 0.8331, 0.0005, 0.0555], ["Si", 0.6677, 0.1674, 0.0552], ["Si", 0.8345, 0.5003, 0.0551], ["Si", 0.9993, 0.8331, 0.0554], ["Si", 0.9993, 0.3329, 0.0555], ["C", 0.1667, 0.5, 0.0694], ["C", 0.3333, 0.8333, 0.0694], ["C", 0.1667, 1.0, 0.0694], ["C", 0.3333, 0.3333, 0.0694], ["C", 0.5, 0.6667, 0.0694], ["C", 0.5, 0.1667, 0.0694], ["C", 0.6667, 0.5, 0.0694], ["C", 0.8333, 0.8333, 0.0694], ["C", 0.6667, 1.0, 0.0694], ["C", 0.8333, 0.3333, 0.0694], ["C", 0.0, 0.6667, 0.0694], ["C", 0.0, 0.1667, 0.0694], ["Si", 0.1667, 0.5, 0.1113], ["Si", 0.3333, 0.8333, 0.1113], ["Si", 0.1667, 1.0, 0.1113], ["Si", 0.3333, 0.3333, 0.1113], ["Si", 0.5, 0.6667, 0.1113], ["Si", 0.5, 0.1667, 0.1113], ["Si", 0.6667, 0.5, 0.1113], ["Si", 0.8333, 0.8333, 0.1113], ["Si", 0.6667, 1.0, 0.1113], ["Si", 0.8333, 0.3333, 0.1113], ["Si", 0.0, 0.6667, 0.1113], ["Si", 0.0, 0.1667, 0.1113], ["C", 0.1667, 0.6667, 0.1252], ["C", 0.3333, 0.0, 0.1252], ["C", 0.1667, 0.1667, 0.1252], ["C", 0.3333, 0.5, 0.1252], ["C", 0.5, 0.8333, 0.1252], ["C", 0.5, 0.3333, 0.1252], ["C", 0.6667, 0.6667, 0.1252], ["C", 0.8333, 0.0, 0.1252], ["C", 0.6667, 0.1667, 0.1252], ["C", 0.8333, 0.5, 0.1252], ["C", 0.0, 0.8333, 0.1252], ["C", 0.0, 0.3333, 0.1252], ["Si", 0.1667, 0.6667, 0.1669], ["Si", 0.3333, 0.0, 0.1669], ["Si", 0.1667, 0.1667, 0.1669], ["Si", 0.3333, 0.5, 0.1669], ["Si", 0.5, 0.8333, 0.1669], ["Si", 0.5, 0.3333, 0.1669], ["Si", 0.6667, 0.6667, 0.1669], ["Si", 0.8333, 0.0, 0.1669], ["Si", 0.6667, 0.1667, 0.1669], ["Si", 0.8333, 0.5, 0.1669], ["Si", 0.0, 0.8333, 0.1669], ["Si", 0.0, 0.3333, 0.1669], ["C", 1.0, 0.5, 0.1807], ["C", 0.1667, 0.8333, 0.1807], ["C", 0.0, 0.0, 0.1807], ["C", 0.1667, 0.3333, 0.1807], ["C", 0.3333, 0.6667, 0.1807], ["C", 0.3333, 0.1667, 0.1807], ["C", 0.5, 0.5, 0.1807], ["C", 0.6667, 0.8333, 0.1807], ["C", 0.5, 1.0, 0.1807], ["C", 0.6667, 0.3333, 0.1807], ["C", 0.8333, 0.6667, 0.1807], ["C", 0.8333, 0.1667, 0.1807], ["Si", 1.0, 0.5, 0.2226], ["Si", 0.1667, 0.8333, 0.2226], ["Si", 0.0, 0.0, 0.2226], ["Si", 0.1667, 0.3333, 0.2226], ["Si", 0.3333, 0.6667, 0.2226], ["Si", 0.3333, 0.1667, 0.2226], ["Si", 0.5, 0.5, 0.2226], ["Si", 0.6667, 0.8333, 0.2226], ["Si", 0.5, 1.0, 0.2226], ["Si", 0.6667, 0.3333, 0.2226], ["Si", 0.8333, 0.6667, 0.2226], ["Si", 0.8333, 0.1667, 0.2226], ["C", 0.1667, 0.6667, 0.2365], ["C", 0.3333, 0.0, 0.2365], ["C", 0.1667, 0.1667, 0.2365], ["C", 0.3333, 0.5, 0.2365], ["C", 0.5, 0.8333, 0.2365], ["C", 0.5, 0.3333, 0.2365], ["C", 0.6667, 0.6667, 0.2365], ["C", 0.8333, 0.0, 0.2365], ["C", 0.6667, 0.1667, 0.2365], ["C", 0.8333, 0.5, 0.2365], ["C", 0.0, 0.8333, 0.2365], ["C", 0.0, 0.3333, 0.2365], ["H", 0.1667, 0.6667, 0.2601], ["H", 0.3333, 0.0, 0.2601], ["H", 0.1667, 0.1667, 0.2601], ["H", 0.3333, 0.5, 0.2601], ["H", 0.5, 0.8333, 0.2601], ["H", 0.5, 0.3333, 0.2601], ["H", 0.6667, 0.6667, 0.2601], ["H", 0.8333, 0.0, 0.2601], ["H", 0.6667, 0.1667, 0.2601], ["H", 0.8333, 0.5, 0.2601], ["H", 0.0, 0.8333, 0.2601], ["H", 0.0, 0.3333, 0.2601], ["O", 0.2596, 0.957, 0.8505], ["O", 0.3441, 0.7097, 0.9655], ["O", 0.5547, 0.8868, 0.6979], ["Y", 0.9306, 0.283, 0.7344], ["O", 0.8231, 0.5376, 0.7564], ["O", 0.9547, 0.6689, 0.6941], ["O", 0.87, 0.2764, 0.7809], ["O", 0.1507, 0.8461, 0.9625], ["O", 0.4489, 0.356, 0.7533], ["O", 0.66, 0.0861, 0.851], ["Y", 0.2184, 0.6284, 0.8084], ["Y", 0.4186, 0.3451, 0.6763], ["O", 0.3318, 0.6676, 0.6432], ["O", 0.236, 0.8164, 0.705], ["Y", 0.2591, 0.9575, 0.8004], ["O", 0.6799, 0.4752, 0.9025], ["Ho", 0.6648, 0.094, 0.7999], ["Ho", 0.5195, 0.6975, 0.672], ["O", 0.3339, 0.1721, 0.6411], ["O", 0.7486, 0.7793, 0.7648], ["O", 0.4951, 0.7245, 0.7497], ["O", 0.615, 0.4208, 0.7023], ["Ho", 0.4591, 0.3623, 0.8037], ["O", 0.8354, 0.9815, 0.9082], ["Y", 0.6603, 0.0971, 0.6751], ["Y", 0.8472, 0.4597, 0.8015], ["O", 0.451, 0.1779, 0.9008], ["O", 0.8369, 0.0049, 0.8075], ["O", 0.4804, 0.1073, 0.7015], ["Y", 0.8776, 0.4993, 0.9315], ["O", 0.1663, 0.3266, 0.9655], ["O", 0.4788, 0.3552, 0.8522], ["Y", 0.5911, 0.2477, 0.7387], ["O", 0.8377, 0.1581, 0.9615], ["O", 0.3447, 0.1654, 0.9626], ["Y", 0.4139, 0.8855, 0.7367], ["O", 0.1399, 0.0412, 0.909], ["O", 0.4568, 0.8964, 0.9071], ["Y", 0.2891, 0.5129, 0.7429], ["O", 0.054, 0.7198, 0.8081], ["Ho", 0.0679, 0.405, 0.8702], ["O", 0.1021, 0.4792, 0.7122], ["Y", 0.7979, 0.4588, 0.674], ["O", 0.8869, 0.8124, 0.8498], ["Y", 0.0464, 0.2285, 0.8043], ["Y", 0.6507, 0.9701, 0.9361], ["Ho", 0.6377, 0.5745, 0.7364], ["O", 0.38, 0.0565, 0.7597], ["O", 0.1236, 0.2758, 0.7558], ["Y", 0.3001, 0.9985, 0.6723], ["O", 0.2339, 0.1573, 0.8038], ["O", 0.3509, 0.5219, 0.7965], ["Ho", 0.9531, 0.8469, 0.9324], ["O", 0.8379, 0.6585, 0.9623], ["O", 0.8457, 0.1616, 0.6428], ["Y", 0.4435, 0.8669, 0.8607], ["O", 0.0093, 0.0013, 0.6415], ["O", 0.1506, 0.8171, 0.6428], ["O", 0.0758, 0.9081, 0.7634], ["O", 0.7178, 0.7434, 0.701], ["Ho", 0.8219, 0.983, 0.859], ["Ho", 0.8882, 0.8054, 0.669], ["Ho", 0.2967, 0.5241, 0.9427], ["O", 0.1937, 0.3787, 0.9053], ["Y", 0.2254, 0.1402, 0.7465], ["O", 0.8208, 0.5025, 0.8484], ["O", 0.4332, 0.8673, 0.8071], ["O", 0.5928, 0.7709, 0.8504], ["O", 0.8129, 0.6331, 0.6399], ["Ho", 0.0429, 0.7037, 0.7394], ["O", 0.7747, 0.29, 0.705], ["Ho", 0.8978, 0.8162, 0.7986], ["O", 0.1853, 0.3466, 0.6421], ["Ho", 0.7213, 0.9104, 0.7313], ["O", 0.481, 0.9936, 0.6427], ["O", 0.2151, 0.6773, 0.7605], ["Y", 0.0412, 0.1782, 0.6699], ["O", 0.8728, 0.3417, 0.8963], ["Y", 0.6702, 0.5923, 0.8593], ["O", 0.504, 0.015, 0.9638], ["O", 0.6964, 0.8332, 0.6417], ["Ho", 0.5601, 0.7281, 0.7981], ["Ho", 0.5153, 0.3473, 0.9361], ["O", 0.6827, 0.3471, 0.9623], ["O", 0.0421, 0.4218, 0.8218], ["Y", 0.2641, 0.1545, 0.8696], ["Y", 0.0481, 0.7356, 0.8603], ["O", 0.405, 0.512, 0.7029], ["O", 0.9851, 0.4904, 0.6425], ["O", 0.6697, 0.8257, 0.964], ["O", 0.4776, 0.5007, 0.9621], ["O", 0.0295, 0.5, 0.9631], ["O", 0.6454, 0.0557, 0.7509], ["O", 0.6519, 0.3067, 0.6421], ["O", 0.8848, 0.0951, 0.706], ["O", 0.0506, 0.1903, 0.8541], ["Y", 0.6639, 0.2893, 0.8725], ["Y", 0.3272, 0.9807, 0.932], ["O", 0.5033, 0.5108, 0.6419], ["O", 0.0035, 0.0147, 0.9648], ["O", 0.6598, 0.591, 0.8093], ["O", 0.2095, 0.1417, 0.6968], ["Y", 0.0281, 0.1755, 0.9309], ["Ho", 0.152, 0.6321, 0.6735], ["O", 0.2163, 0.6571, 0.8581], ["O", 0.0032, 0.7034, 0.9064], ["O", 0.6172, 0.2748, 0.7987]]}, "structure_after_r2scan": {"lattice_angstrom": [[9.228, 5.328, 0.0], [-9.228, 5.328, 0.0], [0.0, 0.0, 45.251]], "sites_fractional": [["Si", 0.9951, 0.4948, 0.6064], ["Si", 0.1614, 0.8274, 0.6063], ["Si", 0.0015, 0.9995, 0.6051], ["Si", 0.1713, 0.3361, 0.6062], ["Si", 0.3317, 0.6649, 0.6067], ["Si", 0.3329, 0.1669, 0.6052], ["Si", 0.5007, 0.5017, 0.6056], ["Si", 0.6727, 0.8331, 0.6059], ["Si", 0.4946, 0.9959, 0.6066], ["Si", 0.6614, 0.3248, 0.6063], ["Si", 0.8267, 0.6565, 0.6041], ["Si", 0.8348, 0.1646, 0.6065], ["C", 0.1642, 0.6629, 0.5927], ["C", 0.3292, 0.9965, 0.5923], ["C", 0.1667, 0.1667, 0.5918], ["C", 0.3344, 0.5013, 0.5919], ["C", 0.5009, 0.8315, 0.5933], ["C", 0.4998, 0.3333, 0.5921], ["C", 0.6659, 0.6652, 0.591], ["C", 0.8355, 0.0, 0.5918], ["C", 0.665, 0.161, 0.5926], ["C", 0.8295, 0.4923, 0.5915], ["C", 0.9963, 0.829, 0.5924], ["C", 0.0008, 0.3319, 0.5927], ["Si", 0.1662, 0.6658, 0.5504], ["Si", 0.3324, 0.9992, 0.5503], ["Si", 0.1665, 0.1668, 0.55], ["Si", 0.3334, 0.5004, 0.5501], ["Si", 0.5002, 0.8329, 0.5507], ["Si", 0.5002, 0.3336, 0.5502], ["Si", 0.6662, 0.6663, 0.5497], ["Si", 0.8336, 0.0001, 0.55], ["Si", 0.6664, 0.1655, 0.5505], ["Si", 0.8324, 0.498, 0.5499], ["Si", 0.9994, 0.8326, 0.5501], ["Si", 0.0001, 0.3331, 0.5505], ["C", 0.1667, 0.5, 0.5362], ["C", 0.3333, 0.8333, 0.5362], ["C", 0.1667, 1.0, 0.5362], ["C", 0.3333, 0.3333, 0.5362], ["C", 0.5, 0.6667, 0.5362], ["C", 0.5, 0.1667, 0.5362], ["C", 0.6667, 0.5, 0.5362], ["C", 0.8333, 0.8333, 0.5362], ["C", 0.6667, 1.0, 0.5362], ["C", 0.8333, 0.3333, 0.5362], ["C", 0.0, 0.6667, 0.5362], ["C", 0.0, 0.1667, 0.5362], ["Si", 0.1667, 0.5, 0.4943], ["Si", 0.3333, 0.8333, 0.4943], ["Si", 0.1667, 1.0, 0.4943], ["Si", 0.3333, 0.3333, 0.4943], ["Si", 0.5, 0.6667, 0.4943], ["Si", 0.5, 0.1667, 0.4943], ["Si", 0.6667, 0.5, 0.4943], ["Si", 0.8333, 0.8333, 0.4943], ["Si", 0.6667, 1.0, 0.4943], ["Si", 0.8333, 0.3333, 0.4943], ["Si", 0.0, 0.6667, 0.4943], ["Si", 0.0, 0.1667, 0.4943], ["C", 0.1667, 0.6667, 0.4804], ["C", 0.3333, 0.0, 0.4804], ["C", 0.1667, 0.1667, 0.4804], ["C", 0.3333, 0.5, 0.4804], ["C", 0.5, 0.8333, 0.4804], ["C", 0.5, 0.3333, 0.4804], ["C", 0.6667, 0.6667, 0.4804], ["C", 0.8333, 0.0, 0.4804], ["C", 0.6667, 0.1667, 0.4804], ["C", 0.8333, 0.5, 0.4804], ["C", 0.0, 0.8333, 0.4804], ["C", 0.0, 0.3333, 0.4804], ["Si", 0.1667, 0.6667, 0.4387], ["Si", 0.3333, 0.0, 0.4387], ["Si", 0.1667, 0.1667, 0.4387], ["Si", 0.3333, 0.5, 0.4387], ["Si", 0.5, 0.8333, 0.4387], ["Si", 0.5, 0.3333, 0.4387], ["Si", 0.6667, 0.6667, 0.4387], ["Si", 0.8333, 0.0, 0.4387], ["Si", 0.6667, 0.1667, 0.4387], ["Si", 0.8333, 0.5, 0.4387], ["Si", 0.0, 0.8333, 0.4387], ["Si", 0.0, 0.3333, 0.4387], ["C", 1.0, 0.5, 0.4249], ["C", 0.1667, 0.8333, 0.4249], ["C", 0.0, 0.0, 0.4249], ["C", 0.1667, 0.3333, 0.4249], ["C", 0.3333, 0.6667, 0.4249], ["C", 0.3333, 0.1667, 0.4249], ["C", 0.5, 0.5, 0.4249], ["C", 0.6667, 0.8333, 0.4249], ["C", 0.5, 1.0, 0.4249], ["C", 0.6667, 0.3333, 0.4249], ["C", 0.8333, 0.6667, 0.4249], ["C", 0.8333, 0.1667, 0.4249], ["Si", 1.0, 0.5, 0.383], ["Si", 0.1667, 0.8333, 0.383], ["Si", 0.0, 0.0, 0.383], ["Si", 0.1667, 0.3333, 0.383], ["Si", 0.3333, 0.6667, 0.383], ["Si", 0.3333, 0.1667, 0.383], ["Si", 0.5, 0.5, 0.383], ["Si", 0.6667, 0.8333, 0.383], ["Si", 0.5, 1.0, 0.383], ["Si", 0.6667, 0.3333, 0.383], ["Si", 0.8333, 0.6667, 0.383], ["Si", 0.8333, 0.1667, 0.383], ["C", 0.1667, 0.6667, 0.3691], ["C", 0.3333, 0.0, 0.3691], ["C", 0.1667, 0.1667, 0.3691], ["C", 0.3333, 0.5, 0.3691], ["C", 0.5, 0.8333, 0.3691], ["C", 0.5, 0.3333, 0.3691], ["C", 0.6667, 0.6667, 0.3691], ["C", 0.8333, 0.0, 0.3691], ["C", 0.6667, 0.1667, 0.3691], ["C", 0.8333, 0.5, 0.3691], ["C", 0.0, 0.8333, 0.3691], ["C", 0.0, 0.3333, 0.3691], ["H", 0.1667, 0.6667, 0.3455], ["H", 0.3333, 0.0, 0.3455], ["H", 0.1667, 0.1667, 0.3455], ["H", 0.3333, 0.5, 0.3455], ["H", 0.5, 0.8333, 0.3455], ["H", 0.5, 0.3333, 0.3455], ["H", 0.6667, 0.6667, 0.3455], ["H", 0.8333, 0.0, 0.3455], ["H", 0.6667, 0.1667, 0.3455], ["H", 0.8333, 0.5, 0.3455], ["H", 0.0, 0.8333, 0.3455], ["H", 0.0, 0.3333, 0.3455], ["Si", 0.0078, 0.5013, 0.9991], ["Si", 0.1615, 0.8354, 0.9988], ["Si", 0.0, 0.0028, 0.001], ["Si", 0.1656, 0.3315, 0.0017], ["Si", 0.3358, 0.6808, 0.0007], ["Si", 0.3347, 0.1661, 0.9991], ["Si", 0.4968, 0.503, 0.9992], ["Si", 0.6684, 0.8325, 0.9999], ["Si", 0.5011, 0.0043, 0.0002], ["Si", 0.6719, 0.3369, 0.9992], ["Si", 0.8338, 0.6653, 0.999], ["Si", 0.8347, 0.1661, 0.9984], ["C", 0.1661, 0.6715, 0.0138], ["C", 0.3321, 0.9998, 0.0134], ["C", 0.1697, 0.1673, 0.0142], ["C", 0.3321, 0.505, 0.0132], ["C", 0.5051, 0.8395, 0.0143], ["C", 0.5018, 0.3363, 0.0123], ["C", 0.6662, 0.6647, 0.0131], ["C", 0.8332, 0.0011, 0.014], ["C", 0.6696, 0.17, 0.0129], ["C", 0.8382, 0.5013, 0.0129], ["C", 0.9969, 0.834, 0.0137], ["C", 0.9995, 0.3319, 0.0138], ["Si", 0.1662, 0.6677, 0.0554], ["Si", 0.3327, 0.9995, 0.0553], ["Si", 0.1673, 0.1663, 0.0558], ["Si", 0.3332, 0.5012, 0.0554], ["Si", 0.501, 0.8346, 0.0557], ["Si", 0.5004, 0.3339, 0.055], ["Si", 0.6666, 0.666, 0.0552], ["Si", 0.8329, 0.0002, 0.0555], ["Si", 0.6676, 0.1673, 0.0551], ["Si", 0.8344, 0.5002, 0.0551], ["Si", 0.9992, 0.833, 0.0554], ["Si", 0.9991, 0.3326, 0.0555], ["C", 0.1667, 0.5, 0.0694], ["C", 0.3333, 0.8333, 0.0694], ["C", 0.1667, 1.0, 0.0694], ["C", 0.3333, 0.3333, 0.0694], ["C", 0.5, 0.6667, 0.0694], ["C", 0.5, 0.1667, 0.0694], ["C", 0.6667, 0.5, 0.0694], ["C", 0.8333, 0.8333, 0.0694], ["C", 0.6667, 1.0, 0.0694], ["C", 0.8333, 0.3333, 0.0694], ["C", 0.0, 0.6667, 0.0694], ["C", 0.0, 0.1667, 0.0694], ["Si", 0.1667, 0.5, 0.1113], ["Si", 0.3333, 0.8333, 0.1113], ["Si", 0.1667, 1.0, 0.1113], ["Si", 0.3333, 0.3333, 0.1113], ["Si", 0.5, 0.6667, 0.1113], ["Si", 0.5, 0.1667, 0.1113], ["Si", 0.6667, 0.5, 0.1113], ["Si", 0.8333, 0.8333, 0.1113], ["Si", 0.6667, 1.0, 0.1113], ["Si", 0.8333, 0.3333, 0.1113], ["Si", 0.0, 0.6667, 0.1113], ["Si", 0.0, 0.1667, 0.1113], ["C", 0.1667, 0.6667, 0.1252], ["C", 0.3333, 0.0, 0.1252], ["C", 0.1667, 0.1667, 0.1252], ["C", 0.3333, 0.5, 0.1252], ["C", 0.5, 0.8333, 0.1252], ["C", 0.5, 0.3333, 0.1252], ["C", 0.6667, 0.6667, 0.1252], ["C", 0.8333, 0.0, 0.1252], ["C", 0.6667, 0.1667, 0.1252], ["C", 0.8333, 0.5, 0.1252], ["C", 0.0, 0.8333, 0.1252], ["C", 0.0, 0.3333, 0.1252], ["Si", 0.1667, 0.6667, 0.1669], ["Si", 0.3333, 0.0, 0.1669], ["Si", 0.1667, 0.1667, 0.1669], ["Si", 0.3333, 0.5, 0.1669], ["Si", 0.5, 0.8333, 0.1669], ["Si", 0.5, 0.3333, 0.1669], ["Si", 0.6667, 0.6667, 0.1669], ["Si", 0.8333, 0.0, 0.1669], ["Si", 0.6667, 0.1667, 0.1669], ["Si", 0.8333, 0.5, 0.1669], ["Si", 0.0, 0.8333, 0.1669], ["Si", 0.0, 0.3333, 0.1669], ["C", 1.0, 0.5, 0.1807], ["C", 0.1667, 0.8333, 0.1807], ["C", 0.0, 0.0, 0.1807], ["C", 0.1667, 0.3333, 0.1807], ["C", 0.3333, 0.6667, 0.1807], ["C", 0.3333, 0.1667, 0.1807], ["C", 0.5, 0.5, 0.1807], ["C", 0.6667, 0.8333, 0.1807], ["C", 0.5, 1.0, 0.1807], ["C", 0.6667, 0.3333, 0.1807], ["C", 0.8333, 0.6667, 0.1807], ["C", 0.8333, 0.1667, 0.1807], ["Si", 1.0, 0.5, 0.2226], ["Si", 0.1667, 0.8333, 0.2226], ["Si", 0.0, 0.0, 0.2226], ["Si", 0.1667, 0.3333, 0.2226], ["Si", 0.3333, 0.6667, 0.2226], ["Si", 0.3333, 0.1667, 0.2226], ["Si", 0.5, 0.5, 0.2226], ["Si", 0.6667, 0.8333, 0.2226], ["Si", 0.5, 1.0, 0.2226], ["Si", 0.6667, 0.3333, 0.2226], ["Si", 0.8333, 0.6667, 0.2226], ["Si", 0.8333, 0.1667, 0.2226], ["C", 0.1667, 0.6667, 0.2365], ["C", 0.3333, 0.0, 0.2365], ["C", 0.1667, 0.1667, 0.2365], ["C", 0.3333, 0.5, 0.2365], ["C", 0.5, 0.8333, 0.2365], ["C", 0.5, 0.3333, 0.2365], ["C", 0.6667, 0.6667, 0.2365], ["C", 0.8333, 0.0, 0.2365], ["C", 0.6667, 0.1667, 0.2365], ["C", 0.8333, 0.5, 0.2365], ["C", 0.0, 0.8333, 0.2365], ["C", 0.0, 0.3333, 0.2365], ["H", 0.1667, 0.6667, 0.2601], ["H", 0.3333, 0.0, 0.2601], ["H", 0.1667, 0.1667, 0.2601], ["H", 0.3333, 0.5, 0.2601], ["H", 0.5, 0.8333, 0.2601], ["H", 0.5, 0.3333, 0.2601], ["H", 0.6667, 0.6667, 0.2601], ["H", 0.8333, 0.0, 0.2601], ["H", 0.6667, 0.1667, 0.2601], ["H", 0.8333, 0.5, 0.2601], ["H", 0.0, 0.8333, 0.2601], ["H", 0.0, 0.3333, 0.2601], ["O", 0.2555, 0.9581, 0.8507], ["O", 0.3414, 0.7043, 0.9651], ["O", 0.5487, 0.8852, 0.6982], ["Y", 0.9258, 0.2833, 0.7346], ["O", 0.8177, 0.5419, 0.7564], ["O", 0.9496, 0.6716, 0.6943], ["O", 0.862, 0.276, 0.7812], ["O", 0.1482, 0.8452, 0.9626], ["O", 0.4452, 0.358, 0.7537], ["O", 0.6559, 0.0869, 0.8506], ["Y", 0.2133, 0.6291, 0.8085], ["Y", 0.4116, 0.3475, 0.6756], ["O", 0.3283, 0.6664, 0.6436], ["O", 0.2277, 0.8152, 0.7055], ["Y", 0.2514, 0.9602, 0.8008], ["O", 0.6743, 0.4774, 0.9026], ["Ho", 0.6579, 0.0957, 0.8], ["Ho", 0.5158, 0.6991, 0.6714], ["O", 0.3342, 0.1726, 0.6413], ["O", 0.74, 0.7777, 0.7645], ["O", 0.4872, 0.7263, 0.7503], ["O", 0.6082, 0.4186, 0.7022], ["Ho", 0.4543, 0.3664, 0.8039], ["O", 0.8331, 0.9772, 0.9078], ["Y", 0.656, 0.0974, 0.6749], ["Y", 0.8412, 0.461, 0.8013], ["O", 0.4488, 0.1794, 0.901], ["O", 0.8281, 0.0024, 0.8074], ["O", 0.475, 0.1021, 0.7023], ["Y", 0.8761, 0.5012, 0.9321], ["O", 0.1646, 0.3252, 0.9653], ["O", 0.4764, 0.3572, 0.852], ["Y", 0.585, 0.2483, 0.7384], ["O", 0.836, 0.1563, 0.9616], ["O", 0.3449, 0.165, 0.9627], ["Y", 0.4078, 0.887, 0.7366], ["O", 0.1374, 0.0414, 0.9095], ["O", 0.4567, 0.8992, 0.9068], ["Y", 0.2831, 0.5136, 0.7426], ["O", 0.0478, 0.7223, 0.8082], ["Ho", 0.064, 0.4059, 0.8705], ["O", 0.0999, 0.4717, 0.7101], ["Y", 0.7943, 0.4603, 0.6741], ["O", 0.8813, 0.8151, 0.8493], ["Y", 0.0373, 0.2273, 0.8047], ["Y", 0.65, 0.9704, 0.9363], ["Ho", 0.6291, 0.5741, 0.7355], ["O", 0.3726, 0.0564, 0.7601], ["O", 0.1185, 0.2782, 0.7566], ["Y", 0.2959, 0.9988, 0.6721], ["O", 0.2304, 0.1615, 0.8038], ["O", 0.35, 0.5258, 0.7972], ["Ho", 0.9484, 0.8461, 0.9327], ["O", 0.8378, 0.6598, 0.9625], ["O", 0.8427, 0.1616, 0.6431], ["Y", 0.4387, 0.8683, 0.8608], ["O", 0.0073, 0.0019, 0.6423], ["O", 0.1504, 0.8168, 0.643], ["O", 0.0679, 0.9099, 0.7638], ["O", 0.7118, 0.744, 0.7011], ["Ho", 0.8145, 0.9825, 0.859], ["Ho", 0.8804, 0.8054, 0.6688], ["Ho", 0.2958, 0.5194, 0.9428], ["O", 0.1915, 0.3788, 0.9046], ["Y", 0.2202, 0.143, 0.7467], ["O", 0.8158, 0.5065, 0.8481], ["O", 0.4277, 0.8674, 0.8071], ["O", 0.5875, 0.7728, 0.8503], ["O", 0.8114, 0.6345, 0.6402], ["Ho", 0.0366, 0.7101, 0.7394], ["O", 0.7697, 0.29, 0.7054], ["Ho", 0.8875, 0.8143, 0.7986], ["O", 0.1865, 0.3437, 0.6424], ["Ho", 0.7125, 0.9087, 0.7312], ["O", 0.4786, 0.9927, 0.6429], ["O", 0.2004, 0.6704, 0.7602], ["Y", 0.0351, 0.1804, 0.67], ["O", 0.8705, 0.3457, 0.8958], ["Y", 0.6647, 0.5941, 0.8594], ["O", 0.5027, 0.0126, 0.9638], ["O", 0.694, 0.8328, 0.6421], ["Ho", 0.5556, 0.7312, 0.7981], ["Ho", 0.5138, 0.3465, 0.9368], ["O", 0.6804, 0.3474, 0.9622], ["O", 0.0368, 0.4231, 0.8221], ["Y", 0.2636, 0.1556, 0.8709], ["Y", 0.0414, 0.7362, 0.8604], ["O", 0.4076, 0.5178, 0.7035], ["O", 0.9837, 0.4916, 0.6429], ["O", 0.6697, 0.8262, 0.9639], ["O", 0.4758, 0.4988, 0.962], ["O", 0.0257, 0.4986, 0.9631], ["O", 0.6392, 0.0543, 0.7516], ["O", 0.6513, 0.3066, 0.6424], ["O", 0.8803, 0.0934, 0.7069], ["O", 0.038, 0.1905, 0.8542], ["Y", 0.6599, 0.293, 0.8727], ["Y", 0.3252, 0.9792, 0.9329], ["O", 0.5031, 0.5146, 0.642], ["O", 0.0022, 0.0128, 0.9648], ["O", 0.6549, 0.5944, 0.8094], ["O", 0.2082, 0.1463, 0.6972], ["Y", 0.0263, 0.1728, 0.9311], ["Ho", 0.1492, 0.6341, 0.6732], ["O", 0.2101, 0.6571, 0.858], ["O", 0.9993, 0.7044, 0.9064], ["O", 0.6105, 0.2757, 0.7991]]}, "definitions": "The barrier for holes is the channel's valence edge less the insulator's, and that for electrons is the insulator's conduction edge less the channel's. By our own rule, the glass's valence edge passes over one filled level for every 20 anions, which in oxides usually puts it 0.2 to 0.7 eV under the highest, and with nitrogen can put it further. Its conduction edge passes over up to as many empty levels that are spread over fewer than ten atoms.", "run_times": ["r²SCAN and HSE06 on the channel's crystal in our DFT code (8 atoms): 8 s on 16 vCPUs (Intel Xeon).", "melt, quench and vibrations of the glass with PET-MAD, 6 runs (100 atoms): 1,568 to 2,231 s each on 4 vCPUs (AMD EPYC).", "r²SCAN relaxation of the glass in our DFT code, 6 runs (100 atoms): 233 to 641 s each on 16 vCPUs (Intel Xeon).", "levels of the glass in our DFT code, once with HSE06 and twice with dielectric-dependent PBE0, 6 runs (100 atoms): 333 to 576 s each on 16 vCPUs (Intel Xeon).", "melt and quench of the insulator on the channel with PET-MAD, 10 runs (275 atoms): 631 to 1,515 s each on 16 vCPUs (AMD EPYC, Intel Xeon).", "r²SCAN relaxation of the stack in our DFT code, 10 runs (371 atoms): 283 to 717 s each on 16 vCPUs (Intel Xeon)."]}